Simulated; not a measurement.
{"formula": "MnWO4", "space_group": "P2/c", "property": "how the gap and the moments change with volume and pressure", "method": {"name": "a calculation under pressure, starting from the crystal as relaxed in PBE+D3", "program": "our DFT code", "run_in": "PBE+D3", "as_run": ["Our DFT code calculated the response to pressure, in PBE+D3."], "in_general": "The crystal is held at 2% less and more volume, or 1% if its gap is narrow, with its shape and atoms relaxed, in the ground state's own method and magnetic order. The gap is that method's own, and not a hybrid's. No slope counts where the two sides differ widely, as when another band edge or spin state takes over. Our DFT code or VASP gives each cell's forces, stress, moments and levels. Our DFT code relaxes the atoms, and our own scripts do so for VASP, whose stress they correct for its cutoff. They also choose the cells and take differences."}, "caution": "Some of these results are doubtful; see the notes after them.", "structure": {"cell": {"a": 4.744, "b": 5.749, "c": 4.993, "beta": 91.05}, "sites": [["Mn", "2e", 0, 0.1773, 0.25], ["W", "2f", 0.5, 0.6786, 0.25], ["O", "4g", 0.2434, 0.1245, 0.5997], ["O", "4g", 0.2835, 0.3939, 0.0615]], "relaxed_in": "PBE+D3", "starting_structure": "a measured one from the Crystallography Open Database"}, "values": {"gap's_slope_with_the_logarithm_of_the_volume_in_eV": 4.3, "gap's_slope_with_pressure_in_meV_per_GPa": -32.9, "least_direct_gap's_slope_with_the_logarithm_of_the_volume_in_eV": 4.24, "growth_of_the_moments_for_1%_more_volume_in_%": 0.31, "bulk_modulus_under_hydrostatic_pressure_in_GPa": 131}, "notes_on_the_results": {"notes": ["Our DFT code calculated the response to pressure, in PBE+D3.", "Under pressure: with 2% less and more volume (steps of 0.02 in ln V), and the shape and atoms relaxed, in the same magnetic order, the pressure changes by +2.83 and −2.40 GPa, which is a bulk modulus of 131 GPa. Each 1% of volume changes a by 0.38%, b by 0.43% and c by 0.19%.", "The PBE+D3 gap changes by −83 meV when squeezed and by +89 meV when stretched, so dE/d ln V is 4.30 eV and dE/dP is −32.9 meV per GPa.", "The least direct gap changes by −83 meV when squeezed and by +87 meV when stretched, so its dE/d ln V is 4.24 eV and its dE/dP is −32.5 meV per GPa.", "The integral of the spin density's size, which is 0.78 μB per atom, changes by −0.65% when squeezed and by +0.59% when stretched, so d ln m/d ln V is 0.31."], "on_the_method": {"caveats": ["D3's coefficients change steeply with this crystal's size, which may have given it a false cell, energy, modulus or magnetic order."]}}, "run_times": {"this_calculation": ["Our DFT code, PBE+D3 relaxation in a fixed cell, 9 runs (24 atoms, 144 k-points, spin-polarised): from 41 s (1 step) to 2.5 min (5 steps) on 16 vCPUs, summing to 11 min.", "Our DFT code, PBE+D3 single point with band energies, 3 runs (24 atoms, 144 k-points, bands at 45 k-points, spin-polarised): 26 to 63 s each on 16 vCPUs (Intel Xeon), summing to 2.4 min.", "Together these used 3.6 vCPU-hours."]}}